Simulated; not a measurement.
{"formula": "Pd5Sn7", "space_group": "C2", "property": "Mössbauer parameters", "of": {"nucleus": "119Sn"}, "method": {"name": "r²SCAN", "program": "dft", "known_error": "In our tests its isomer shifts missed 27 measured ones by 0.12 mm/s on average, and its splittings were typically a quarter off, and too large for tin(II)."}, "notes": ["The parameters are for atoms at rest. Velocities are for the γ ray of 23.87 keV. The splitting has the sign of eQVzz, for the excited level's tabulated quadrupole moment Q of −132 mb (Stone, IAEA, INDC(NDS)-0833, 2021). A site's number counts its element's sites in the structure's order.", "The isomer shift is against CaSnO₃ or SnO₂, from the density at the nucleus by a straight line that is fitted to the measured shifts of 27 sites. How well it ranks similar crystals hasn't been tested.", "Spin–orbit coupling is left out, which can move the gradients at and beside Sn. In our tests it moved some heavy elements' by next to nothing, and Bi's in Bi₂Se₃ by over half."], "values": {"sites": {"Sn1": {"isomer_shift_mm_per_s": 2.5, "quadrupole_splitting_mm_per_s": 1.6, "Vzz_1e21_V_per_m2": -17.6, "asymmetry": 0.78, "Vzz_axis": "at 29° to its shortest bond (to Pd)"}, "Sn2": {"isomer_shift_mm_per_s": 1.99, "quadrupole_splitting_mm_per_s": 1.7, "Vzz_1e21_V_per_m2": -20.4, "asymmetry": 0.12, "Vzz_axis": "at 34° to its shortest bond (to Pd)"}, "Sn3": {"isomer_shift_mm_per_s": 2.14, "quadrupole_splitting_mm_per_s": 0.67, "Vzz_1e21_V_per_m2": -7.98, "asymmetry": 0.21, "Vzz_axis": "towards a neighbouring Pd"}, "Sn4": {"isomer_shift_mm_per_s": 2.08, "quadrupole_splitting_mm_per_s": 0.32, "Vzz_1e21_V_per_m2": -3.83, "asymmetry": 0.29, "Vzz_axis": "at 45° to its shortest bond (to Pd)"}}, "mean_isomer_shift_mm_per_s": 2.13}, "structure": {"cell": {"a": 13.134, "b": 4.364, "c": 9.601, "beta": 111.33}, "sites": [["Pd", "2a", 0, 0, 0], ["Pd", "4c", 0.1167, 0.0242, 0.3194], ["Pd", "4c", 0.1289, 0.0114, 0.8057], ["Sn", "2b", 0, 0.8577, 0.5], ["Sn", "4c", 0.0066, 0.5096, 0.8246], ["Sn", "4c", 0.2295, 0.0132, 0.1189], ["Sn", "4c", 0.2463, 0.0279, 0.6198]], "relaxed_in": "r²SCAN", "starting_structure": "a calculated one from the Materials Project"}, "ground_state": {"method": "r²SCAN", "program": "dft", "energy_above_hull_meV_per_atom": 43, "magnetic_order": "none"}, "notes_on_the_results": {"notes": ["By Löwdin's projections, Sn1's valence shell holds 1.60 s and 2.45 p electrons, of which the p orbital along the axis of Vzz holds 0.96 electrons, and the two across it 0.75 each on average; Sn2's valence shell holds 1.47 s and 2.58 p electrons, of which the p orbital along the axis of Vzz holds 1.02 electrons, and the two across it 0.78 each on average; Sn3's valence shell holds 1.50 s and 2.51 p electrons, of which the p orbital along the axis of Vzz holds 0.91 electrons, and the two across it 0.80 each on average. These counts move charge from anions to cations, so they compare only between sites with like neighbours, and to about 0.03 electron. In our tests such counts followed large changes of a gradient, but not always those of about 10%. In a few test crystals an s electron was worth about +3.6 mm/s of shift, and a p electron −0.4."]}, "run_times": {"this_property": ["r²SCAN single point with electric field gradients, 2 runs (12 atoms): 27 s (768 k-points) and 29 s (400 k-points) on 16 vCPUs.", "r²SCAN single point (12 atoms, 400 k-points): 54 s on 16 vCPUs (Intel Xeon).", "Together these used 29 vCPU-minutes."]}}